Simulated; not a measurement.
{"formula": "Ba5V3O12Cl", "space_group": "P6_3/m", "property": "effective masses", "method": {"name": "r²SCAN without spin–orbit coupling or phonons, as the bare bands' conductivity masses, averaged over each edge's carriers at 300 K", "program": "The DFT code and BoltzTraP2 26.3.1"}, "notes": ["A carrier's mass is the harmonic mean over directions.", "The distance to the next band is the least at one k-point, among the states within 0.1 eV of the edge.", "A density-of-states mass gives the effective density of states at 300 K, and can lie under the conductivity mass where a band isn't parabolic.", "Coordinates of k are in the reciprocal axes of the conventional cell.", "The remaining notes are on the crystal's structure and ground state.", "In our tests on thirteen oxides of pentavalent V, the gap in r²SCAN was from 13% narrower than the measured one to 30% wider, and more often wider."], "caution": "Some of these results are doubtful; see the notes after them.", "values": {"electron_mass_mₑ": 15, "electron_masses_by_direction_mₑ": {"in the ab plane": 44, "along c": 6.4}, "electron_density_of_states_mass_mₑ": 17, "effective_density_of_conduction_states_at_300_K_per_cm3": 1.7e+21, "conduction_bottom_at": "near k = (0.5, 0, 0.41)", "distance_to_the_next_conduction_band_eV": 0.0, "hole_mass_mₑ": 15, "hole_masses_by_direction_mₑ": {"in the ab plane": 24, "along c": 8.9}, "hole_density_of_states_mass_mₑ": 8.2, "effective_density_of_valence_states_at_300_K_per_cm3": 5.9e+20, "valence_top_at": "Γ", "distance_to_the_next_valence_band_eV": 0.0}, "structure": {"cell": {"a": 10.58, "c": 7.756}, "sites": [["Ba", "4f", "1/3", "2/3", 0.0013], ["Ba", "6h", 0.0101, 0.257, 0.25], ["V", "6h", 0.4058, 0.3706, 0.25], ["O", "6h", 0.1518, 0.6722, 0.25], ["O", "6h", 0.5306, 0.1239, 0.25], ["O", "12i", 0.0964, 0.3558, 0.5742], ["Cl", "2b", 0, 0, 0]], "relaxed_in": "r²SCAN", "starting_structure": "a measured one from the Crystallography Open Database"}, "ground_state": {"method": "r²SCAN", "program": "dft", "energy_above_hull_meV_per_atom": 0, "magnetic_order": "none"}, "notes_on_the_results": {"on_the_method": {"known_error": "We have no test on bands as narrow as its electrons' and holes', whose masses depend strongly on the functional, and whose real carriers often hop as small polarons."}}, "run_times": {"this_property": ["r²SCAN single point with band energies, 5 runs (42 atoms, 3×3×3 k-mesh): from 10 s (bands at 1 k-point) to 2.1 min (bands at 320 k-points) on 16 vCPUs (AMD EPYC), summing to 5.6 min.", "BoltzTraP2, band interpolation and Boltzmann transport (42 atoms, 30 bands, 79 irreducible k-points): 6 s on 4 vCPUs (Intel Xeon).", "Together these used 90 vCPU-minutes."]}}